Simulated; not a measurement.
{"material": "amorphous SiO₂/largely crystalline HfO₂ with an oxide layer of 75% P and 25% Po", "family": "dipole layers between amorphous silica and largely crystalline hafnia", "design": {"dopant": "P", "codopant": "Po", "share": 25}, "added_cations_1e14_per_cm2": {"P": 5.44, "Po": 1.81}, "method": "Learned potentials made this structure. NEP89 quenched the two films, and PET-MAD relaxed them, and then, with every mass set to 25 u, melted the middle of the stack at 5000 K, held it at 3200 K for 4.5 ps, cooled it to 1400 K in 9 ps and then to 100 K, and relaxed it. r²SCAN at 500 eV (PAW, Γ point, dipole correction) then relaxed it for up to 12 steps, towards 0.12 eV/Å. Atoms tagged 0 stayed where the potentials put them, and those tagged 2 moved as one body. The undoped stacks' and crystalline oxides' values were calculated beforehand in the DFT code, with the same PAW files. A threshold shift is the vacuum step of a blank, which is the same stack with a layer of HfO₂, less this stack's. In trials with P alone, no chain of bonds joined the silica to the hafnia in 3 of 16 cells. The shift of such a cell is that of two separate faces with the oxide between them, and not of a bonded gate stack.", "check_against_measurements": "This method missed its check: for six elements, differences between mean shifts were 0.32 V off, where 0.25 was allowed and predicting no change gives 0.44. That supports a large change's direction, and not its size. The other quantities are unchecked. No measured shift was compared for P. No measured shift was compared for Po.", "limits": "There is no silicon channel, gate metal or fixed charge, and the layer was put at the interface by hand. The potentials have no explicit long-range electrostatics. PET-MAD's energies favour large dipoles more than r²SCAN's do, so it probably exaggerates differences between layers. The slab's free faces can set its gap. The melt's height is fixed by an assumed volume for each oxide, which the added thickness mostly repeats.", "note": "This is one small glass. Its step scatters from glass to glass by 0.6 to 1.2 V, depending on the layer, so only the mean of many is a prediction. A state's shares are as the DFT code divides it among the atoms, and another division would give other shares.", "zero_of_the_shifts": "The blank only adds HfO₂ to HfO₂, which should shift nothing, yet its vacuum step lies 0.26 ± 0.05 V from that of the stack with no layer, for an unknown cause. So the zero of these shifts is unsure by about that much, and those from the blank were mostly more negative than the measured ones.", "threshold_shift_of_all_cells_V": {"mean": -1.216, "standard_error": 0.086, "cells": 121, "mean_from_the_stack_with_no_layer": -0.967}, "r2SCAN": {"vacuum_step_hafnia_less_silica_eV": -0.625, "slab_gap_eV": 3.692, "highest_filled_state_shares": {"Si": 0.0, "O": 0.94, "Hf": 0.06, "P": 0.0, "Po": 0.0}, "lowest_empty_state_shares": {"Si": 0.0, "O": 0.38, "Hf": 0.61, "P": 0.0, "Po": 0.01}, "threshold_shift_V": -0.748, "largest_force_left_eV_per_angstrom": 0.105, "dopants": {"P": {"effective_coordination_number": 3.85, "oxygen_bond_angstrom": 1.535, "share_of_its_oxygens_on_Si": 0.22, "share_of_its_oxygens_on_Hf": 0.43}, "Po": {"effective_coordination_number": 4.25, "oxygen_bond_angstrom": 2.124, "share_of_its_oxygens_on_Si": 0.09, "share_of_its_oxygens_on_Hf": 0.45}}, "Si_O_Si_bridges": 45, "oxygens_on_one_Si": 6, "O_O_bonds": 0}, "structure_from_the_learned_potentials": {"cell_angstrom": [10.5, 10.5, 30.0], "elements": "Si Si Si O Si O Si O O O O Si Si Si Si O O Si O Si Si O O Si O Si O O Si O O Si O Si O Si Si O Si Si Si O O O O O O O O Si O O O O Si O O O O O O O O O O O O O O O O O O Hf Hf O O O O O O O O O Hf O O O O O O O O Hf O O O Hf O Hf O O Hf O Hf Hf Hf O O O Hf O O Hf Hf O O Hf O O Hf Hf O O O Hf Hf O O Hf Hf O Hf O O O O Hf Hf O O Hf O O P O O O O Po P O P O O O O O P O O O P O O O O P O Po O", "tags": "101111000111011101011101101001101000010001110000010101001001000001010111211112112111222122212111221211221122222222112222112121111211212112121221111111111111111111111111111", "positions_angstrom": [[3.11, 7.165, 11.118], [4.583, 10.281, 6.096], [5.772, 6.063, 11.09], [0.298, 2.779, 10.939], [8.104, 0.944, 12.964], [8.794, 6.804, 10.179], [7.96, 3.932, 8.482], [3.571, 0.845, 5.338], [2.392, 4.998, 7.6], [9.77, 5.579, 12.292], [5.905, 6.832, 9.668], [10.259, 9.392, 11.697], [2.43, 1.911, 5.855], [1.712, 3.212, 11.613], [4.59, 3.162, 10.375], [2.976, 0.661, 9.857], [4.439, 0.126, 7.699], [0.842, 5.939, 12.714], [9.932, 1.533, 7.354], [8.714, 6.718, 11.79], [9.193, 2.533, 10.751], [4.464, 6.642, 11.884], [4.771, 2.489, 8.877], [2.81, 10.175, 11.158], [5.421, 4.499, 10.721], [3.667, 1.329, 8.5], [3.099, 6.319, 9.73], [2.744, 3.464, 5.427], [8.448, 7.494, 6.653], [4.0, 0.122, 12.26], [1.696, 4.692, 12.183], [3.612, 7.319, 6.383], [1.725, 7.131, 12.002], [7.721, 10.218, 5.914], [0.664, 5.128, 5.734], [2.115, 6.365, 8.432], [6.062, 6.389, 8.121], [8.435, 3.792, 10.037], [2.249, 4.91, 5.975], [8.604, 1.15, 8.208], [9.87, 1.815, 5.75], [2.99, 3.249, 10.605], [1.299, 10.038, 11.811], [10.269, 8.983, 10.101], [9.361, 3.34, 5.413], [0.924, 1.578, 5.286], [7.606, 2.42, 8.023], [9.434, 7.773, 7.931], [8.337, 8.736, 5.612], [9.968, 7.554, 9.38], [4.711, 6.505, 7.261], [5.266, 2.057, 11.371], [7.852, 10.403, 7.527], [8.389, 2.325, 12.15], [9.651, 4.77, 6.157], [9.295, 4.494, 7.729], [0.704, 6.54, 9.187], [6.132, 10.405, 5.569], [3.072, 6.178, 5.327], [7.134, 6.286, 11.986], [4.128, 8.732, 5.797], [7.008, 7.414, 7.347], [8.808, 6.131, 5.822], [6.715, 4.896, 8.111], [2.352, 7.602, 7.393], [4.878, 8.652, 21.015], [8.712, 0.802, 5.171], [3.28, 8.711, 10.697], [2.51, 1.845, 7.482], [9.006, 1.195, 9.788], [9.536, 8.044, 12.348], [0.794, 6.053, 14.307], [8.637, 1.591, 24.756], [8.956, 6.641, 20.593], [6.888, 1.268, 18.878], [2.03, 5.316, 20.915], [4.087, 1.702, 21.238], [8.607, 3.342, 22.801], [2.555, 3.371, 15.114], [7.276, 8.21, 14.354], [0.953, 8.577, 24.829], [9.638, 8.55, 21.076], [5.348, 0.209, 19.493], [3.728, 4.019, 18.951], [4.762, 5.079, 23.285], [8.641, 8.583, 24.765], [8.604, 10.33, 22.809], [2.318, 8.68, 20.612], [5.882, 3.332, 22.989], [3.392, 1.584, 24.768], [8.61, 6.841, 22.8], [4.7, 3.376, 16.682], [0.637, 6.836, 23.0], [5.594, 4.886, 19.375], [2.523, 0.563, 19.081], [0.079, 0.913, 18.77], [3.393, 8.574, 24.756], [7.351, 6.832, 24.382], [6.502, 3.069, 19.659], [10.017, 5.087, 23.287], [6.694, 7.626, 16.809], [8.99, 6.54, 16.855], [7.346, 3.337, 24.382], [3.358, 6.813, 22.808], [3.112, 6.911, 20.433], [5.83, 8.67, 19.159], [10.017, 8.582, 23.298], [3.352, 10.336, 22.811], [3.353, 3.324, 22.802], [3.391, 5.07, 24.762], [10.018, 1.585, 23.294], [0.951, 1.585, 24.824], [0.948, 5.085, 24.82], [7.349, 10.334, 24.39], [0.535, 7.075, 17.623], [4.938, 6.772, 19.236], [0.63, 3.335, 23.003], [2.102, 10.33, 24.399], [6.202, 8.58, 24.813], [0.631, 10.332, 23.016], [3.493, 7.583, 16.764], [3.6, 10.33, 20.62], [6.196, 5.083, 24.811], [1.364, 2.462, 20.205], [8.638, 5.091, 24.752], [2.754, 4.148, 17.134], [8.21, 3.523, 20.824], [6.96, 5.281, 17.754], [10.262, 6.296, 19.28], [2.101, 6.827, 24.392], [9.542, 9.876, 19.551], [2.438, 6.613, 18.39], [4.761, 1.584, 23.291], [7.644, 9.862, 18.962], [6.199, 1.59, 24.815], [4.393, 8.936, 17.916], [1.73, 8.038, 16.297], [4.769, 8.578, 23.289], [2.959, 3.605, 20.807], [5.877, 10.334, 23.005], [3.744, 5.638, 16.105], [2.101, 3.331, 24.39], [5.883, 6.829, 22.991], [4.624, 4.964, 21.175], [5.133, 1.138, 12.62], [0.273, 3.162, 14.163], [9.695, 4.829, 21.226], [7.7, 7.338, 18.955], [2.12, 2.241, 12.859], [9.935, 4.712, 15.274], [1.628, 2.344, 14.39], [1.464, 1.026, 14.983], [6.28, 7.482, 15.142], [7.021, 3.34, 15.058], [10.222, 8.776, 18.195], [4.872, 1.885, 13.87], [9.105, 2.838, 16.31], [7.298, 5.307, 20.548], [7.836, 2.227, 15.73], [6.543, 0.424, 12.637], [9.255, 10.484, 12.368], [8.495, 1.615, 20.181], [1.418, 1.603, 18.907], [8.179, 1.188, 14.582], [0.789, 5.006, 16.761], [7.107, 1.486, 16.863], [4.843, 7.977, 15.203], [7.649, 6.619, 17.564], [1.702, 2.502, 17.718], [5.005, 4.204, 14.918], [6.367, 5.936, 14.978]]}, "structure_after_r2SCAN": {"cell_angstrom": [10.5, 10.5, 30.0], "elements": "Si Si Si O Si O Si O O O O Si Si Si Si O O Si O Si Si O O Si O Si O O Si O O Si O Si O Si Si O Si Si Si O O O O O O O O Si O O O O Si O O O O O O O O O O O O O O O O O O Hf Hf O O O O O O O O O Hf O O O O O O O O Hf O O O Hf O Hf O O Hf O Hf Hf Hf O O O Hf O O Hf Hf O O Hf O O Hf Hf O O O Hf Hf O O Hf Hf O Hf O O O O Hf Hf O O Hf O O P O O O O Po P O P O O O O O P O O O P O O O O P O Po O", "tags": "101111000111011101011101101001101000010001110000010101001001000001010111211112112111222122212111221211221122222222112222112121111211212112121221111111111111111111111111111", "positions_angstrom": [[3.112, 7.083, 11.126], [4.583, 10.281, 6.096], [5.793, 6.031, 11.077], [0.323, 2.74, 10.914], [8.139, 0.816, 12.825], [8.796, 6.773, 10.158], [7.96, 3.932, 8.482], [3.571, 0.845, 5.338], [2.392, 4.998, 7.6], [9.799, 5.483, 12.213], [5.897, 6.823, 9.666], [10.331, 9.294, 11.663], [2.43, 1.911, 5.855], [1.748, 3.13, 11.586], [4.584, 3.153, 10.375], [2.986, 0.631, 9.845], [4.439, 0.126, 7.699], [0.841, 5.813, 12.76], [9.932, 1.533, 7.354], [8.746, 6.646, 11.767], [9.219, 2.513, 10.731], [4.484, 6.597, 11.877], [4.771, 2.489, 8.877], [2.836, 10.092, 11.109], [5.45, 4.467, 10.708], [3.667, 1.329, 8.5], [3.087, 6.249, 9.733], [2.744, 3.464, 5.427], [8.448, 7.494, 6.653], [4.105, -0.058, 12.137], [1.704, 4.531, 12.323], [3.612, 7.319, 6.383], [1.76, 6.986, 12.054], [7.721, 10.218, 5.914], [0.664, 5.128, 5.734], [2.115, 6.365, 8.432], [6.062, 6.389, 8.121], [8.449, 3.772, 10.034], [2.249, 4.91, 5.975], [8.604, 1.15, 8.208], [9.87, 1.815, 5.75], [2.98, 3.288, 10.536], [1.35, 9.948, 11.799], [10.335, 8.917, 10.071], [9.361, 3.34, 5.413], [0.924, 1.578, 5.286], [7.606, 2.42, 8.023], [9.434, 7.773, 7.931], [8.337, 8.736, 5.612], [9.976, 7.507, 9.364], [4.711, 6.505, 7.261], [5.187, 2.067, 11.438], [7.852, 10.403, 7.527], [8.441, 2.264, 12.143], [9.651, 4.77, 6.157], [9.295, 4.494, 7.729], [0.694, 6.483, 9.164], [6.132, 10.405, 5.569], [3.072, 6.178, 5.327], [7.168, 6.217, 11.943], [4.128, 8.732, 5.797], [7.008, 7.414, 7.347], [8.808, 6.131, 5.822], [6.715, 4.896, 8.111], [2.352, 7.602, 7.393], [4.904, 8.006, 20.764], [8.712, 0.802, 5.171], [3.23, 8.612, 10.628], [2.51, 1.845, 7.482], [9.008, 1.177, 9.778], [9.608, 7.953, 12.325], [0.636, 5.841, 14.345], [8.661, 1.008, 24.46], [9.021, 6.074, 20.307], [6.923, 0.684, 18.671], [2.045, 4.745, 20.664], [4.058, 1.107, 20.939], [8.631, 2.758, 22.506], [2.721, 2.968, 15.017], [7.306, 7.916, 14.213], [0.977, 7.994, 24.533], [9.662, 7.997, 20.782], [5.447, -0.384, 19.365], [3.681, 3.443, 18.757], [4.786, 4.496, 22.99], [8.665, 8.0, 24.469], [8.628, 9.747, 22.514], [2.379, 8.045, 20.245], [5.906, 2.749, 22.693], [3.416, 1.0, 24.472], [8.634, 6.258, 22.504], [4.873, 3.345, 16.745], [0.661, 6.252, 22.704], [5.601, 4.256, 18.968], [2.549, 0.079, 18.764], [0.113, 0.385, 18.389], [3.417, 7.991, 24.46], [7.375, 6.249, 24.086], [6.507, 2.478, 19.417], [10.041, 4.504, 22.991], [6.72, 7.166, 16.619], [9.023, 6.097, 16.535], [7.37, 2.753, 24.086], [3.382, 6.229, 22.512], [3.209, 6.279, 20.232], [5.899, 8.08, 18.968], [10.041, 7.999, 23.003], [3.376, 9.753, 22.515], [3.377, 2.74, 22.506], [3.415, 4.487, 24.466], [10.042, 1.001, 22.998], [0.974, 1.002, 24.528], [0.972, 4.502, 24.524], [7.373, 9.751, 24.094], [0.54, 6.612, 17.327], [4.978, 6.175, 18.862], [0.654, 2.751, 22.707], [2.126, 9.747, 24.103], [6.226, 7.997, 24.518], [0.655, 9.749, 22.72], [3.556, 7.153, 16.599], [3.613, 9.746, 20.272], [6.22, 4.5, 24.515], [1.32, 1.892, 19.937], [8.662, 4.508, 24.457], [2.708, 3.878, 17.031], [8.236, 2.97, 20.54], [7.084, 4.77, 17.439], [10.372, 5.832, 19.009], [2.125, 6.243, 24.097], [9.579, 9.378, 19.298], [2.481, 5.875, 18.012], [4.785, 1.001, 22.996], [7.69, 9.299, 18.693], [6.223, 1.006, 24.519], [4.384, 8.462, 17.85], [1.819, 7.714, 16.218], [4.793, 7.995, 22.993], [2.925, 3.007, 20.559], [5.9, 9.75, 22.709], [3.652, 5.272, 15.72], [2.125, 2.747, 24.095], [5.907, 6.246, 22.695], [4.654, 4.416, 20.85], [5.186, 0.976, 12.549], [0.404, 2.72, 14.115], [9.727, 4.255, 20.919], [7.776, 6.802, 18.704], [2.27, 2.048, 12.694], [9.909, 4.223, 15.1], [1.806, 1.969, 14.248], [1.726, 0.589, 14.689], [6.305, 7.152, 14.958], [7.104, 3.038, 14.968], [10.181, 8.271, 17.921], [4.995, 1.528, 13.9], [9.132, 2.43, 16.241], [7.346, 4.732, 20.168], [7.85, 1.878, 15.623], [6.611, 0.315, 12.38], [9.3, 10.397, 12.23], [8.55, 1.04, 19.906], [1.427, 1.111, 18.587], [8.199, 0.877, 14.448], [0.707, 4.509, 16.581], [7.078, 1.083, 16.675], [4.882, 7.668, 15.057], [7.708, 6.133, 17.306], [1.722, 2.097, 17.467], [5.034, 3.9, 14.846], [6.356, 5.619, 14.7]]}, "run_times": ["melt and quench of 2 cells with the learned potential PET-MAD, 64 runs (171 atoms): 2,550 to 6,141 s each on 4 vCPUs (AMD EPYC, Intel Xeon).", "r²SCAN relaxation, 126 runs (171 atoms): 370 to 3,231 s each on 16 vCPUs (AMD EPYC, Intel Xeon).", "HSE06 single point, 4 runs (171 atoms): 713 to 1,000 s each on 16 vCPUs (AMD EPYC)."]}